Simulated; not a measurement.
{"formula": "NaUF5", "space_group": "P2_1/c", "property": "magnetic ground state among collinear orders", "method": {"name": "r²SCAN+U (U = 1 eV on uranium)", "program": "dft", "known_error": "On oxides and halides of Ce and uranium we have tested it on only two measured magnets, which are too few to give its error."}, "notes": ["The moments are spins alone, and a site's is that within a sphere whose radius is about 0.4 of its atom's shortest bond.", "The values with spin–orbit coupling rest on a further run, with no atom moved and the spins started along c. All the others leave it out. A small change in an actinide's spin doesn't show that the coupling matters little.", "The moments on uranium are the spins alone, without the orbital moment, which opposes the spin and is usually as large or larger. The real moments on uranium, and their order, may be quite different, or they may vanish.", "In our tests on UO₂, CeO₂ and CeF₃, the gap in r²SCAN+U was about 1 to 3 eV too narrow (against the measured gaps in Chen and Kaltsoyannis, J. Phys. Chem. C 126, 11426, 2022; Lukens et al., Chemical Science, 2023; and Itoh et al., Journal of Luminescence, 2009).", "With spin–orbit coupling a gap in r²SCAN+U is usually too narrow, so it needn't be nearer the real one than the gap without."], "caution": "Some of these results are doubtful; see the notes after them.", "values": {"magnetic_order": "ferromagnetic", "kind_of_order_is_decided_in_this_method": false, "net_moment_μB_per_formula_unit": 2.0, "magnetisation_T": 0.17, "site_moments_μB": {"U": 1.63}, "with_spin_orbit": {"sizes_of_spin_moments_μB": {"U": 1.52}, "net_spin_moment_μB_per_formula_unit": 1.88}, "without_it_on_the_same_k_points": {"sizes_of_spin_moments_μB": {"U": 1.63}, "net_spin_moment_μB_per_formula_unit": 2.0}, "list_of_orders": [{"order": "parallel spins", "energy_meV_per_magnetic_atom": 0}, {"order": "spins opposed in none of the U–U pairs at 4.45 Å, none at 5.68 Å, none at 5.92 Å and all at 5.99 Å", "energy_meV_per_magnetic_atom": 0.0}, {"order": "spins opposed in none of the U–U pairs at 4.45 Å, all at 5.68 Å, all at 5.92 Å and none at 5.99 Å", "energy_meV_per_magnetic_atom": 0.0}, {"order": "spins opposed in none of the U–U pairs at 4.45 Å, all at 5.68 Å, all at 5.92 Å and all at 5.99 Å", "energy_meV_per_magnetic_atom": 0.1}, {"order": "spins opposed in all of the U–U pairs at 4.45 Å, none at 5.68 Å, all at 5.92 Å and all at 5.99 Å", "energy_meV_per_magnetic_atom": 0.2}]}, "structure": {"cell": {"a": 5.989, "b": 10.702, "c": 8.886, "beta": 108.96}, "sites": [["Na", "4e", 0.0098, 0.0007, 0.3093], ["U", "4e", 0.4134, 0.2393, 0.1383], ["F", "4e", 0.1347, 0.1168, 0.1414], ["F", "4e", 0.1531, 0.1165, 0.5347], ["F", "4e", 0.2976, 0.6391, 0.8463], ["F", "4e", 0.3416, 0.5918, 0.2709], ["F", "4e", 0.3807, 0.1934, 0.8783]], "relaxed_in": "r²SCAN+U (U = 1 eV on uranium)", "starting_structure": "a calculated one from the Alexandria database"}, "ground_state": {"method": "r²SCAN+U", "program": "dft", "energy_above_hull_meV_per_atom": 117}, "notes_on_the_results": {"notes": ["By their coarse meshes of k-points, the list's energies can be several meV off.", "The lowest orders that were compared lie within 1 meV per magnetic atom of each other, so in this method the crystal would order only below about 10 K, if at all, unless other pairs of spins couple more strongly.", "The crystal lies 117 meV per atom above another structure of this formula, one from OQMD in space group Pnma.", "The magnetic order is undecided, since the lowest states are too close to rank with confidence. One of them has opposed spins and no net moment, and the values are for another. The pairs that F bridges at over 140° are U–F–U at 4.45 Å (148°).", "This is the lowest state found from 14 collinear starts. The list's distances and energies, per U, are from rougher runs with fewer k-points, on the structure relaxed from parallel spins. In the rougher runs, an opposed order at +0.5 meV per U has a gap in r²SCAN+U that is 0.10 eV wider than parallel spins'. The list leaves out further states, from +0.1 up.", "The electrons with a U may settle in several states, and this is the lowest that a search found in this cell."]}}